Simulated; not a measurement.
{"formula": "C28H30MnN4O8", "space_group": "P-1", "property": "band gap", "method": {"name": "HSE06, without phonons or spin–orbit coupling", "program": "dft", "known_error": "In our tests on eight chalcogenides of divalent manganese, HSE06 missed the measured gap by 0.3 eV on average, and was about 1 eV too narrow in the one oxide."}, "notes": ["The least direct gap is taken within one spin.", "Excitations within a partly filled d shell can absorb light far below this gap.", "Coordinates of k are in the reciprocal axes of the conventional cell.", "The remaining notes are on the crystal's structure and ground state.", "r²SCAN+rVV10 can choose the wrong magnetic order, or give one to a crystal that really has none."], "caution": "The crystal's structure or ground state is in some doubt; see the notes after the results.", "structure": {"cell": {"a": 7.217, "b": 10.172, "c": 10.338, "alpha": 65.85, "beta": 76.7, "gamma": 70.86}, "sites": [["N", "2i", 0.147, 0.5048, 0.124], ["N", "2i", 0.2128, 0.8388, 0.8985], ["H", "2i", -0.0046, 0.2854, 0.4982], ["H", "2i", -0.0016, 0.8575, 0.7867], ["H", "2i", 0.0139, 0.5535, 0.0835], ["H", "2i", 0.0936, 0.0898, 0.5437], ["H", "2i", 0.1793, 0.2144, 0.3804], ["H", "2i", 0.1867, 0.5569, 0.1758], ["H", "2i", 0.1809, 0.4387, 0.5182], ["H", "2i", 0.213, 0.1923, 0.8148], ["H", "2i", 0.2278, 0.2018, 0.9581], ["H", "2i", 0.2134, 0.6761, 0.6732], ["H", "2i", 0.3056, 0.0209, 0.2685], ["H", "2i", 0.4283, 0.9676, 0.6253], ["H", "2i", 0.4468, 0.8096, 0.9992], ["H", "2i", 0.4487, 0.4481, 0.6245], ["H", "2i", 0.4404, 0.4467, 0.2674], ["Mn", "1a", 0, 0, 0], ["C", "2i", 0.1296, 0.1972, 0.4932], ["C", "2i", 0.1501, 0.802, 0.8086], ["C", "2i", 0.2461, 0.7776, 0.2547], ["C", "2i", 0.2667, 0.3942, 0.084], ["C", "2i", 0.2706, 0.7016, 0.7459], ["C", "2i", 0.2867, 0.2023, 0.5625], ["C", "2i", 0.2932, 0.3373, 0.5648], ["C", "2i", 0.3992, 0.776, 0.928], ["C", "2i", 0.4334, 0.0736, 0.6235], ["C", "2i", 0.4077, 0.7849, 0.3187], ["C", "2i", 0.4163, 0.9201, 0.3181], ["C", "2i", 0.4442, 0.3434, 0.6231], ["C", "2i", 0.4637, 0.6345, 0.7783], ["C", "2i", 0.4698, 0.3277, 0.1284], ["O", "2i", 0.1312, 0.9017, 0.1892], ["O", "2i", 0.2108, 0.1364, 0.9163], ["O", "2i", 0.2126, 0.3452, 0.0099], ["O", "2i", 0.2339, 0.6519, 0.2703]], "relaxed_in": "r²SCAN+rVV10", "starting_structure": "a measured one from the Crystallography Open Database"}, "values": {"band_gap_eV": 2.77, "gap_type": "between opposite spins", "valence_top_at": "zone-boundary point k = (0.5, 0, 0.5)", "conduction_bottom_at": "zone-boundary point k = (0, 0.5, 0)", "least_direct_gap_eV": 2.82, "least_direct_gap_at": "zone-boundary point k = (0, 0.5, 0.5)"}, "ground_state": {"method": "r²SCAN+rVV10", "program": "dft", "energy_above_hull_meV_per_atom": 147, "band_gap_eV": 1.15, "magnetic_order": "ferromagnetic", "kind_of_order_is_decided_in_this_method": false}, "notes_on_the_results": {"notes": ["The valence top is in the majority spin, and the conduction bottom in the other.", "The remaining notes are on the crystal's structure and ground state.", "The magnetic order is undecided, since the lowest states are too close to rank with confidence. The spins lie 7.2 Å or more apart and hardly couple, so they would be paramagnetic at all but the lowest temperatures."]}, "run_times": {"this_property": ["HSE06 single point with band energies (71 atoms, 12 k-points, bands at 6 k-points, spin-polarised): 2.1 min on 32 vCPUs (Intel Xeon)."]}}